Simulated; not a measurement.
{"formula": "TiV2Se4", "space_group": "C2/m", "property": "magnetic ordering temperature, exchange couplings and magnons", "method": {"name": "r²SCAN linear response, with a classical Monte Carlo", "program": "The DFT code and UppASD 6.0.2", "known_error": "On insulators it came within a fifth of the measured ordering temperature for 10 of 16 in our first test, but within a quarter for only 3 of 11 in a second, where it gave 0.5 to 5 times the measured one."}, "notes": ["These values belong to the calculated collinear order, which may well not be the real one, and another order would have others.", "The spins are turned slightly, with all the electrons free to relax, and the energy is mapped on E = −Σ J e·e over pairs of unit vectors, so a positive J favours parallel spins.", "The response is on a k-mesh of 784 points, with 82 empty bands and a smearing of 0.1 eV.", "The model leaves out anisotropy, which can hold a collinear order against a small gain.", "The Curie–Weiss temperature is much rougher than an ordering temperature, and can have the wrong sign where couplings compete.", "A coupling's neighbours are the number of such pairs that an atom of its first site has, on average.", "With the same couplings, quantum spins S would have mean-field and Curie–Weiss temperatures (S + 1)/S times as large as these classical ones.", "The remaining notes are on the crystal's structure and ground state.", "r²SCAN can choose the wrong magnetic order, or give one to a crystal that really has none."], "caution": "Some of these results are doubtful; see the notes after them.", "values": {"neel_temperature_K": null, "mean_field_temperature_K": null, "curie_weiss_temperature_K": -418, "model_keeps_the_order": false, "magnon_bandwidth_meV": null, "mean_spins_with_what_they_induce_μB": {"V": 2.33}, "chief_couplings": [{"pair": "V–V", "distance_Å": 3.41, "neighbours": 2, "spins": "opposed", "J_meV": -47.1}, {"pair": "V–V", "distance_Å": 3.7, "neighbours": 2, "spins": "parallel", "J_meV": -12.2}, {"pair": "V–V", "distance_Å": 4.01, "neighbours": 2, "spins": "opposed", "J_meV": -0.26}, {"pair": "V–V", "distance_Å": 5.97, "neighbours": 1, "spins": "opposed", "J_meV": -14.9}, {"pair": "V–V", "distance_Å": 6.91, "neighbours": 4, "spins": "parallel", "J_meV": 4.4}, {"pair": "V–V", "distance_Å": 7.03, "neighbours": 2, "spins": "opposed", "J_meV": 2.5}]}, "structure": {"cell": {"a": 13.368, "b": 3.697, "c": 6.417, "beta": 118.92}, "sites": [["Ti", "2a", 0, 0, 0], ["V", "4i", 0.2549, 0, 0.2817], ["Se", "4i", 0.117, 0, 0.4508], ["Se", "4i", 0.3694, 0, 0.0324]], "relaxed_in": "r²SCAN", "starting_structure": "a calculated one from the Alexandria database"}, "ground_state": {"method": "r²SCAN", "program": "dft", "energy_above_hull_meV_per_atom": 28, "magnetic_order": "antiferromagnetic"}, "notes_on_the_results": {"notes": ["In this calculation it has a gap of only 0.07 eV. That is judged on a k-mesh, between whose points so narrow a gap may close.", "All of one atom's couplings add up to: V +95.9 meV. In such a sum each counts as positive where it favours this order. The model fades them out between 7 and 14 Å, and each sum is of the faded ones, though the chief couplings are given whole. In the model, parallel spins lie 102 meV per spin above this order, with the structure held.", "Cooled in UppASD, the model ends in a spiral or canted state, 0.95 meV per spin below this order. That gain is 1.9% of the cooled state's energy. In that state the V–V pairs at 3.41 Å that are opposed in this order have a mean cosine of −0.84, and the V–V pairs at 3.70 Å that are parallel in this order have a mean cosine of +0.42.", "In a classical Monte Carlo (UppASD) the cooled state orders at 110 K, against 378 K in mean field. Since that state isn't the collinear order that was calculated, neither of its temperatures is given as a value. Couplings from small turns may not hold so far from the calculated order, so they suggest only that turning some spins would lower it.", "The remaining notes are on the crystal's structure and ground state.", "Against the structure on which the magnetic orders were first compared, the lowest one's relaxation strains the crystal by up to 3.5% and shifts atoms by up to 0.12 Å.", "Calculated moments can open a gap as narrow as this crystal's in one that is really a metal, as r²SCAN's do in TaSe₂, though a real gap may also be wider."]}, "run_times": {"this_property": ["r²SCAN single point (7 atoms, 120 k-points, spin-polarised, light settings): 13 s on 4 vCPUs (AMD EPYC).", "r²SCAN single point with exchange couplings (7 atoms, 784 k-points, spin-polarised): 39 min on 16 vCPUs (AMD EPYC).", "UppASD, classical Heisenberg Monte Carlo temperature scan with the model's ground state (2 spins and 172 couplings per cell, supercells of some thousands of spins): 47 s on 16 vCPUs (AMD EPYC).", "Together these used 11 vCPU-hours."]}}